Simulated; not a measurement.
{"formula": "Sc12GaAl3", "space_group": "P4/mmm", "property": "relaxed structure and formation energy", "method": {"name": "r²SCAN", "program": "dft", "known_error": "On alloys and other crystals with few anions or none in our tests, it missed measured formation enthalpies by 0.05 eV per atom and volumes by 1.5% on average. Its competing phases and elements may have used any of our builds. Put on one zero, their energies agreed within 0.13 meV per atom in nine of ten, but about one magnetic run in fifty ended in another state."}, "notes": ["A learned potential took the relaxation's first steps, and DFT finished it. No distortion of lower symmetry was looked for, except any that an order of spins or orbitals brings, so the crystal may be unstable against one.", "The hull is built from a list of measured and predicted phases of these elements, in the same method. Most of those were relaxed by a learned potential and then loosely by DFT, which in a few left the potential's cell as it was.", "In our tests the cohesive energies of 22 transition metals missed by 0.4 eV per atom on average, and a compound carries its elements' errors in proportion.", "The states at the Fermi level are averaged over about 0.1 eV.", "A label such as Sc1 counts that element's sites, in the structure's order.", "The formation energy is relative to hcp Sc (ferromagnetic in r²SCAN, unlike the real metal; the moments lower that metal by about 40 meV per Sc atom), α-Ga and fcc Al.", "Our list of phases has no other structure of this formula, so none was compared.", "r²SCAN can give a metal moments that are too large, or that the real one lacks, and can choose the wrong order."], "structure": {"cell": {"a": 4.428, "c": 17.714}, "sites": [["Sc", "1a", 0, 0, 0], ["Sc", "1b", 0, 0, 0.5], ["Sc", "2g", 0, 0, 0.2484], ["Sc", "4i", 0, 0.5, 0.1232], ["Sc", "4i", 0, 0.5, 0.3744], ["Ga", "1c", 0.5, 0.5, 0], ["Al", "1d", 0.5, 0.5, 0.5], ["Al", "2h", 0.5, 0.5, 0.2488]], "relaxed_in": "r²SCAN", "before_relaxation": {"source": "a calculated one from the Alexandria database", "space_group": "P4/mmm", "cell": {"a": 4.414, "c": 17.667}, "sites": [["Sc", "1a", 0, 0, 0], ["Sc", "1b", 0, 0, 0.5], ["Sc", "2g", 0, 0, 0.2489], ["Sc", "4i", 0, 0.5, 0.1237], ["Sc", "4i", 0, 0.5, 0.3745], ["Ga", "1c", 0.5, 0.5, 0], ["Al", "1d", 0.5, 0.5, 0.5], ["Al", "2h", 0.5, 0.5, 0.2491]]}}, "values": {"formation_energy_eV_per_atom": -0.283, "energy_above_hull_meV_per_atom": 40, "cohesive_energy_eV_per_atom": 4.15, "band_gap_eV": 0.0, "states_at_fermi_level_per_eV_per_atom": 0.75, "unenhanced_sommerfeld_coefficient_mJ_per_K2_per_mol_of_atoms": 1.77, "density_g_per_cm3": 3.3, "volume_Å3_per_atom": 21.71, "magnetic_order": "ferromagnetic", "kind_of_order_is_decided_in_this_method": true, "net_moment_μB_per_formula_unit": 7.1, "dimensions_of_bonding": 3, "is_polar": false, "nearest_neighbours_Å": {"Sc–Ga": 3.11, "Sc–Sc": 3.11, "Sc–Al": 3.13}, "neighbours": {"Sc1": "8 Sc at 3.11 Å and 4 Ga at 3.13 Å [cuboctahedron]", "Sc2, Sc3 and Sc5": "4 Al at 3.13 to 3.14 Å and 8 Sc at 3.13 to 3.14 Å [cuboctahedron]", "Sc4": "8 Sc (2 at 3.11 and 6 at 3.13 Å), 2 Ga at 3.11 Å and 2 Al at 3.14 Å [cuboctahedron]", "Ga": "12 Sc (8 at 3.11 and 4 at 3.13 Å) [cuboctahedron]", "Al1 and Al2": "12 Sc at 3.13 to 3.14 Å [cuboctahedron]"}, "lowest_mixture_of_other_formulas": [{"formula": "Sc3Al", "space_group": "P6_3/mmc", "share_of_atoms": 0.75, "formation_energy_eV_per_atom": -0.295, "structure_is_from": "the Materials Project"}, {"formula": "Sc2Ga", "space_group": "P6_3/mmc", "share_of_atoms": 0.188, "formation_energy_eV_per_atom": -0.543, "structure_is_by_analogy": true}, {"formula": "Sc", "share_of_atoms": 0.062}], "energy_above_that_mixture_meV_per_atom": 40}, "notes_on_the_results": {"notes": ["The relaxed crystal is itself among the listed phases, one from Alexandria."]}, "run_times": {"relaxation_and_ground_state": ["The learned potential PET-MAD, first guess at the structure, which DFT may not use (16 atoms): 9 s on 4 vCPUs (AMD EPYC).", "r²SCAN single point, 17 runs (16 atoms): from 12 s (98 k-points, light settings) to 97 s (98 k-points, spin-polarised, light settings) on 4 vCPUs (AMD EPYC), summing to 10 min.", "r²SCAN single point, 17 runs (spin-polarised): from 21 s to 2.4 min (both of those: 32 atoms, 50 k-points, light settings) on 16 vCPUs (AMD EPYC), summing to 15 min.", "r²SCAN relaxation, 5 runs (16 atoms, spin-polarised): from 20 s (144 k-points, 2 steps) to 68 s (676 k-points, 2 steps) on 16 vCPUs (AMD EPYC), summing to 3.4 min.", "r²SCAN single point, 2 runs (16 atoms, 98 k-points, spin-polarised, light settings): 7.9 to 8.0 min each on 4 vCPUs (AMD EPYC).", "r²SCAN single point with band energies (16 atoms, 676 k-points, bands at 100 k-points, spin-polarised): 47 s on 16 vCPUs (AMD EPYC).", "Together these used 6.8 vCPU-hours."]}}